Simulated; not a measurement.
{"formula": "PdSiTe4", "space_group": "C2/m", "property": "relaxed structure and formation energy", "method": {"name": "r²SCAN+rVV10", "program": "dft", "known_error": "On layered crystals in our tests, it missed measured formation enthalpies by 0.08 eV per atom and volumes by 1.9% on average. Its competing phases and elements may have used any of our builds. Put on one zero, their energies agreed within 0.13 meV per atom in nine of ten, but about one magnetic run in fifty ended in another state."}, "notes": ["A learned potential took the relaxation's first steps, and DFT finished it. No distortion of lower symmetry was looked for, except any that an order of spins or orbitals brings, so the crystal may be unstable against one.", "The values with spin–orbit coupling rest on a further run, with no atom moved. All the others leave it out.", "The hull is built from a list of measured and predicted phases of these elements, in the same method. Most of those were relaxed by a learned potential and then loosely by DFT, which in a few left the potential's cell as it was.", "In our tests the cohesive energies of 22 transition metals missed by 0.4 eV per atom on average, and a compound carries its elements' errors in proportion.", "The states at the Fermi level are averaged over about 0.1 eV.", "A label such as Te1 counts that element's sites, in the structure's order.", "The formation energy is relative to fcc Pd (ferromagnetic in r²SCAN+rVV10, unlike the real metal; the moments lower that metal by about 10 meV per Pd atom), diamond Si and trigonal Te.", "Our list of phases has no other structure of this formula, so none was compared."], "values": {"formation_energy_eV_per_atom": -0.181, "energy_above_hull_meV_per_atom": 34, "cohesive_energy_eV_per_atom": 3.39, "band_gap_eV": 0.0, "states_at_fermi_level_per_eV_per_atom": 0.16, "unenhanced_sommerfeld_coefficient_mJ_per_K2_per_mol_of_atoms": 0.37, "density_g_per_cm3": 6.82, "volume_Å3_per_atom": 26.18, "magnetic_order": "none", "formation_energy_with_spin_orbit_eV_per_atom": -0.18, "band_gap_with_spin_orbit_eV": 0.0, "states_at_fermi_level_with_spin_orbit_per_eV_per_atom": 0.18, "dimensions_of_bonding": 2, "is_polar": false, "nearest_neighbours_Å": {"Si–Te": 2.66, "Pd–Te": 2.69}, "neighbours": {"Pd": "6 Te at 2.69 Å [PdTe₆ octahedron, angles 86 to 94°]", "Si": "6 Te (2 at 2.66 and 4 at 2.73 Å) [SiTe₆ octahedron]", "Te1": "1 Pd at 2.69 Å and 2 Si at 2.73 Å", "Te2": "1 Si at 2.66 Å and 2 Pd at 2.69 Å"}, "shortest_distances_of_other_pairs_Å": {"Pd–Si": 3.87, "Pd–Pd": 3.92, "Si–Si": 3.92}, "lowest_mixture_of_other_formulas": [{"formula": "PdTe2", "space_group": "P-3m1", "share_of_atoms": 0.5, "formation_energy_eV_per_atom": -0.349, "structure_is_from": "the Materials Project"}, {"formula": "SiTe2", "space_group": "P2_1/c", "share_of_atoms": 0.5, "formation_energy_eV_per_atom": -0.082, "structure_is_by_analogy": true}], "energy_above_that_mixture_meV_per_atom": 34}, "structure": {"cell": {"a": 12.182, "b": 3.923, "c": 6.682, "beta": 100.34}, "sites": [["Pd", "2a", 0, 0, 0], ["Si", "2d", 0, 0.5, 0.5], ["Te", "4i", 0.1279, 0, 0.3733], ["Te", "4i", 0.378, 0, 0.1274]], "relaxed_in": "r²SCAN+rVV10", "before_relaxation": {"source": "a calculated one from the Alexandria database", "space_group": "C2/m", "cell": {"a": 12.171, "b": 3.978, "c": 6.739, "beta": 100.06}, "sites": [["Pd", "2a", 0, 0, 0], ["Si", "2d", 0, 0.5, 0.5], ["Te", "4i", 0.1289, 0, 0.3736], ["Te", "4i", 0.378, 0, 0.1289]]}}, "notes_on_the_results": {"notes": ["Through its 6 Te, Pd shares edges with 2 Pd and 4 Si. Through its 6 Te, Si shares edges with 4 Pd and 2 Si.", "The strongest bonds, judged by their lengths, form layers, and the shortest contact between those is Te–Te at 3.71 Å.", "No lower state came from starting with parallel spins.", "It has no gap, as the valence and conduction bands overlap, by at least 0.68 eV.", "With spin–orbit coupling it has no gap, as the valence and conduction bands overlap by at least 0.63 eV. Without it there is none, as they overlap by at least 0.68 eV. The two overlaps come from different k-points, so a change in them needn't all be the coupling's."]}, "run_times": {"relaxation_and_ground_state": ["The learned potential PET-MAD, first guess at the structure, which DFT may not use (6 atoms): 18 s on 4 vCPUs (AMD EPYC).", "r²SCAN+rVV10 single point, 2 runs (6 atoms): 11 s (72 k-points, spin-polarised) and 11 s (216 k-points, light settings) on 4 vCPUs (AMD EPYC).", "r²SCAN+rVV10 single point, 2 runs (6 atoms, 216 k-points, spin-polarised, light settings): 5 to 7 s each on 16 vCPUs (AMD EPYC).", "r²SCAN+rVV10 relaxation, 2 runs (6 atoms): 12 s (240 k-points, 8 steps) and 22 s (640 k-points, 6 steps) on 16 vCPUs (AMD EPYC).", "r²SCAN+rVV10 single point with band energies, 2 runs (6 atoms, 300 k-points): 11 s (bands at 424 k-points) and 18 s (bands at 1,451 k-points) on 16 vCPUs (AMD EPYC).", "r²SCAN+rVV10 single point with band energies, 2 runs (6 atoms, 300 k-points, bands at 30 k-points): 13 to 18 s each on 4 vCPUs (AMD EPYC).", "r²SCAN+rVV10 single point with density of states (6 atoms, 128 k-points, 1,024-point k-mesh for the density of states): 8 s on 16 vCPUs (AMD EPYC).", "r²SCAN+rVV10+SOC single point with density of states (6 atoms, 128 k-points, 1,024-point k-mesh for the density of states): 26 s on 16 vCPUs (AMD EPYC).", "r²SCAN+rVV10+SOC single point with band energies (6 atoms, 128 k-points, bands at 13 k-points): 7 s on 16 vCPUs (AMD EPYC).", "Together these used 36 vCPU-minutes."]}}